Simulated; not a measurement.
{"formula": "Nb4FeP", "space_group": "P4/mcc", "property": "plasma frequency and Fermi velocity", "method": {"name": "r²SCAN", "program": "The DFT code and BoltzTraP2 26.3.1", "known_error": "In our tests on 28 metals, its plasma frequencies missed the measured ones by 13% in the median and were mostly too high, most of all in the magnets Fe and FeSn, at 1.7 and 2.6 times the measured."}, "notes": ["BoltzTraP2 interpolated the bands from 684 irreducible k-points. The sums over the Fermi surface are at 300 K, without spin–orbit coupling. The plasma frequency is Drude's, unscreened. All electrons are taken to have one mean free path λ, which isn't calculated. Correlations that make electrons heavier are left out.", "These are the figures of the magnetic order that is given, and can change much with that order.", "The remaining notes are on the crystal's structure and ground state.", "r²SCAN puts the magnetic metals Cr, Fe and Co too low in energy beside many of their compounds, so one that has been made can seem unstable, most of all where that element is among its competing phases.", "r²SCAN can give a metal moments that are too large, or that the real one lacks, and can choose the wrong order."], "values": {"plasma_frequency_eV": 2.47, "rms_fermi_velocity_1e5_m_per_s": 2.15, "resistivity_times_mean_free_path_1e-16_ohm_m2": 19.3, "lowest_plasma_frequency_eV": 2.21, "highest_plasma_frequency_eV": 2.93, "resistivity_times_mean_free_path_along_best_axis_1e-16_ohm_m2": 14.7, "resistivity_times_mean_free_path_along_worst_axis_1e-16_ohm_m2": 22.9, "spin_polarisation_of_current_percent": 8}, "structure": {"cell": {"a": 6.168, "c": 4.992}, "sites": [["Nb", "8m", 0.1622, 0.3378, 0], ["Fe", "2a", 0, 0, 0.25], ["P", "2c", 0.5, 0.5, 0.25]], "relaxed_in": "r²SCAN", "starting_structure": "a calculated one from the Materials Project"}, "ground_state": {"method": "r²SCAN", "program": "dft", "energy_above_hull_meV_per_atom": 131, "magnetic_order": "ferromagnetic"}, "notes_on_the_results": {"notes": ["The plasma frequency is 2.21 eV in the ab plane and 2.93 along c, with a root mean square of 2.47.", "The resistivity times λ is 22.9 × 10⁻¹⁶ Ω m² in the ab plane and 14.7 along c, with a harmonic mean of 19.3.", "The mean plasma frequency is 1.82 eV for the majority spin and 1.68 eV for the minority spin, which add in squares. In these sums the two spins have 0.40 and 0.40 states per eV and atom, with root-mean-square velocities of 2.24 and 2.06 × 10⁵ m/s. With one relaxation time, the current's spin polarisation is 8%, in favour of the majority spin."]}, "run_times": {"this_property": ["r²SCAN single point with band energies, 8 runs (12 atoms, 448 k-points, spin-polarised): from 20 s (bands at 120 k-points) to 32 s (bands at 320 k-points) on 16 vCPUs (AMD EPYC), summing to 3.5 min.", "BoltzTraP2, band interpolation and Boltzmann transport, 4 runs (12 atoms, 20 bands): from 5 s (54 irreducible k-points) to 10 s (684 irreducible k-points) on 4 vCPUs (Intel Xeon), summing to 26 s.", "Together these used 58 vCPU-minutes."]}}